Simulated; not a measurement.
{"formula": "MnO(SO4)", "space_group": "P-1", "property": "refractive index and optical absorption", "method": {"name": "r²SCAN+U by independent particles, moved to HSE06's gap, without excitons, local fields, phonons or spin–orbit coupling", "program": "dft", "known_error": "We have no test on magnets, and in our tests on 54 other crystals with direct gaps over 1.2 eV, it missed the refractive index measured below the gap by 3% on average."}, "notes": ["HSE06 can hold up moments and open a false gap in a compound that is really a metal, as many with one d electron or a mixed valence are.", "The onsets share the error of HSE06's gap. In our tests on 44 magnetic insulators of 3d metals, HSE06 missed the measured gap, mostly an edge of absorption, by 0.7 eV on average, and was usually too wide.", "The remaining notes are on the crystal's structure and ground state.", "In our tests on oxides, the gap in r²SCAN with a U missed measured ones by 0.5 eV on average, and was about as often too wide as too narrow.", "r²SCAN+U can choose the wrong magnetic order, or give one to a crystal that really has none."], "caution": "Some of these results are doubtful; see the notes after them.", "values": {"refractive_index_at_long_wavelengths": 2.9, "electronic_permittivity": 8.39, "refractive_index_at_589_nm": 2.14, "refractive_index_at_589_nm_by_polarisation": {"at 25° from c": 2.02, "at 30° from b": 2.17, "at 56° from a": 2.24}, "birefringence_at_long_wavelengths": 2.073, "birefringence_at_589_nm": 0.22, "abbe_number": null, "onset_of_direct_absorption_at_1_per_μm_eV": 0.89, "onset_above_band_gap_eV": 0.02, "onset_of_direct_absorption_at_10_per_μm_eV": 0.89, "direct_absorption_at_589_nm_per_μm": 2.5, "efficiency_of_an_ideal_solar_cell_0.5_μm_thick_by_direct_absorption_percent": 27.8}, "structure": {"cell": {"a": 5.01, "b": 5.39, "c": 6.753, "alpha": 106.34, "beta": 105, "gamma": 99.9}, "sites": [["Mn", "1a", 0, 0, 0], ["Mn", "1b", 0, 0, 0.5], ["S", "2i", 0.339, 0.6778, 0.2546], ["O", "2i", 0.0933, 0.9345, 0.7567], ["O", "2i", 0.1199, 0.6891, 0.3699], ["O", "2i", 0.2916, 0.4016, 0.1214], ["O", "2i", 0.3251, 0.8582, 0.127], ["O", "2i", 0.3739, 0.2321, 0.5716]], "relaxed_in": "r²SCAN+U (U = 1.7 eV on Mn)", "starting_structure": "a calculated one from the Materials Project"}, "ground_state": {"method": "r²SCAN+U", "program": "dft", "energy_above_hull_meV_per_atom": 94, "magnetic_order": "antiferromagnetic"}, "notes_on_the_results": {"notes": ["Every transition is moved up by 0.46 eV, which makes the least direct gap 0.89 eV, as in HSE06. That is also its band gap, to within 0.02 eV.", "The transition across r²SCAN+U's least direct gap is weak: its Kane energy 2|p|²/m is 0.55 eV, as a mean over polarisations. The first transition at that point whose mean Kane energy is 1 eV or more lies 2.23 eV higher. But absorption is strong just above that gap, so the transition across the least direct gap doesn't describe the edge.", "Some polarisation reaches 1 per μm at 0.89 eV, and at 2.17 eV all of them do, a spread of 1.28 eV. The first polarisation lies at 6° from c and the last at 16° from b, 61° apart.", "Up to 8 eV, the mean ε₂, smoothed by 0.1 eV, has peaks of 16 at 1.0 eV, 6.1 at 2.9 eV, 3.7 at 4.8 eV and 2.4 at 6.3 eV.", "Light of 589 nm lies above the direct gap, so the index there is the real part of a complex one, which we haven't tested and which can change fast with the wavelength. The mean index rises by 0.7489 from 656 to 486 nm, for an Abbe number of 1.5, which doesn't count, since the crystal absorbs at or near those wavelengths.", "Sunlight (AM1.5G) offers 52.1 mA/cm² above the band gap of 0.87 eV, of which a film 500 nm thick on a mirror, with no reflection at its front, absorbs 51.5. With only the radiative loss of a perfect absorber with that gap, a film's efficiency would be 27.8%. That is as uncertain as the absorption near the edge.", "The shift exceeds the gap that it corrects, so the strength of the absorption near the edge is uncertain. Where that absorption is strong, the index is uncertain too, even at long wavelengths. In a magnet one shift for all transitions is crude, and those within an ion's own shell, which colour many such crystals, are missing."]}, "run_times": {"this_property": ["HSE06 single point with band energies, 2 runs (28 atoms, 24 k-points, bands at 5 k-points, spin-polarised): 52 to 54 s each on 16 vCPUs (AMD EPYC).", "PBEsol+U single point, 6 runs (28 atoms, 12 k-points, spin-polarised): 13 to 19 s each on 4 vCPUs, summing to 91 s.", "PBEsol+U search for the lowest filling of the orbitals (28 atoms, 12 k-points, spin-polarised, light settings): 9 s on 4 vCPUs (AMD EPYC).", "r²SCAN+U single point with independent-particle optics (28 atoms, 140 k-points, 70-point k-mesh for the optics, 197 bands, k·p interpolation between the k-points, spin-polarised): 4.1 min on 16 vCPUs (AMD EPYC).", "r²SCAN+U single point with independent-particle optics (28 atoms, 140 k-points, 1 k-point for the optics, 52 empty bands, spin-polarised): 65 s on 16 vCPUs (AMD EPYC).", "Together these used 2.0 vCPU-hours."]}}